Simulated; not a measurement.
{"formula": "V3Sb(PO4)4", "space_group": "Pm", "property": "Bader charges", "method": {"name": "r²SCAN+U (U = 1 eV on V), with Bader's analysis of the density", "program": "our DFT code", "known_error": "In our tests on over 100 crystals, our DFT code's and VASP's mean charges of an element differed by 0.01 e in the median, and by about 0.3 e at most, in perchlorates, where our DFT code's match a calculation with all the electrons."}, "notes": ["Sites are numbered by element in the order of the structure's list, and are given only where an element's atoms differ by 0.05 e or more.", "A Bader charge is not an oxidation state: in a salt it's usually smaller, and in an alloy it also counts how the atoms share the space.", "Our own script averages the atoms' charges, and gives any maximum of the density on a bond between two like atoms of a non-metal or metalloid to those atoms.", "The values leave out spin–orbit coupling.", "The remaining notes are on the crystal's structure and ground state.", "In our tests on oxides, the gap in r²SCAN with a U missed measured ones by 0.5 eV on average, and was about as often too wide as too narrow.", "r²SCAN+U can choose the wrong magnetic order, or give one to a crystal that really has none."], "caution": "The crystal's structure or ground state is in some doubt; see the notes after the results.", "values": {"mean_charges_e": {"V": 2.04, "Sb": 2.15, "P": 3.87, "O": -1.49}, "charges_of_unlike_sites_e": {"O1": -1.53, "O2": -1.47, "O3": -1.51, "O4": -1.51, "O5": -1.53, "O6": -1.49, "O7": -1.5, "O8": -1.49, "O9": -1.47, "O10": -1.46, "O11": -1.46, "O12": -1.48}, "mean_basin_volumes_Å3": {"V": 8.5, "Sb": 16.1, "P": 2.8, "O": 15.1}}, "structure": {"cell": {"a": 4.932, "b": 5.811, "c": 10.442, "beta": 85.66}, "sites": [["V", "1a", 0, 0, 0], ["V", "1a", 0.4346, 0, 0.5299], ["V", "1b", 0.508, 0.5, 0.9619], ["Sb", "1b", 0.9578, 0.5, 0.4566], ["P", "1a", 0.5883, 0, 0.8315], ["P", "1a", 0.8806, 0, 0.3366], ["P", "1b", 0.0489, 0.5, 0.1178], ["P", "1b", 0.4065, 0.5, 0.659], ["O", "1a", 0.1632, 0, 0.3834], ["O", "1a", 0.2815, 0, 0.8608], ["O", "1a", 0.6608, 0, 0.6883], ["O", "1a", 0.8667, 0, 0.1926], ["O", "1b", 0.0998, 0.5, 0.2573], ["O", "1b", 0.3388, 0.5, 0.8015], ["O", "1b", 0.7122, 0.5, 0.6268], ["O", "1b", 0.7494, 0.5, 0.0975], ["O", "2c", 0.2048, 0.2952, 0.0476], ["O", "2c", 0.278, 0.2871, 0.5953], ["O", "2c", 0.7067, 0.2027, 0.4056], ["O", "2c", 0.7266, 0.2032, 0.9033]], "relaxed_in": "r²SCAN+U (U = 1 eV on V)", "starting_structure": "a calculated one from the Materials Project"}, "ground_state": {"method": "r²SCAN+U", "program": "our DFT code", "energy_above_hull_meV_per_atom": 86, "magnetic_order": "ferromagnetic", "kind_of_order_is_decided_in_this_method": false}, "notes_on_the_results": {"notes": ["The remaining notes are on the crystal's structure and ground state.", "The magnetic order is undecided, since the lowest states are too close to rank with confidence."]}, "run_times": {"this_property": ["Our DFT code, r²SCAN+U single point with Bader charges (24 atoms, 128 k-points, spin-polarised): 62 s on 16 vCPUs (AMD EPYC)."]}}